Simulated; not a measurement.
{"property": "core-level binding energies and their shifts (XPS)", "surface": "hydroxylated β-Ga₂O₃(010), with 5.8 terminal OH and 5.8 bridging OH per nm²", "species": "What this step leaves on the surface.", "step": "Later ligand exchange, on hydroxylated β-Ga₂O₃(010), with 5.8 terminal OH and 5.8 bridging OH per nm²: first ZnEt₂ binds at O–H and loses Et as C₂H₆; and in this step the grafted group loses Et as C₂H₆ to another O–H", "equation": "O–H* + O–ZnEt* → (O)₂Zn* + C₂H₆", "notation": "A star marks what is bound to the surface. The atoms before a grafted atom count the surface's hydrogens that its ligands have taken, and it may be bonded to more. Et is ethyl.", "molecules": ["ZnEt₂, diethylzinc (DEZ)", "C₂H₆, ethane"], "structure_from": "r²SCAN+rVV10 in our DFT code relaxed it, after a search with a learned potential. In that functional the step's energy is -0.04 eV, where a negative one is downhill. That doesn't show that the step occurs, and the product may have lower forms.", "series": ["Core levels after a step on several surfaces: first ZnEt₂ binds at X–H and loses Et as C₂H₆; and in this step the grafted group loses Et as C₂H₆ to another X–H, changing the surface", "Core levels after a step on hydroxylated β-Ga₂O₃(010), with 5.8 terminal OH and 5.8 bridging OH per nm²: ZnEt₂ loses one Et after another, the first as it arrives from the gas, changing the number of ligands already lost"], "slab": "The slab was cut from the bulk crystal, with 6 planes, of which the lowest 2 are held. Water was split on it, at places that were sought with the learned potential PET-MAD and ranked in r²SCAN+rVV10. Its back has the same ending, which is held too. Here its cell has 88 O, 48 Ga, 30 H and Zn in all, on 1.37 nm², which makes 0.73 of the added species per nm². The clean face is metastable, as a rearranged form of a slab of 168 atoms lies about 0.9 eV lower in r²SCAN+rVV10.", "definition": "A binding energy is the energy that takes one electron out of that atom's core shell, with the other electrons relaxed and the nuclei held, as in the main line of an X-ray photoelectron spectrum (XPS). It counts from the clean face's vacuum level, with the substrate's own lines held where they are on the clean face, as spectra are aligned in practice. A measured spectrum counts from the sample's Fermi level, and so lies several eV lower, so it's the distances between the lines here, the substrate's included, that compare with one. A shift is this line less the other, so that a positive one is a higher binding energy. Its initial-state part is the change in the depth of the shell's Kohn–Sham level without a hole, and its final-state part is the rest, which is negative where the hole is better screened. Satellites, multiplets and vibrations are left out.", "method": "Plane-wave PAW DFT in VASP 6.6.1, in r²SCAN, HSE06 and PBEsol, all on that one structure, with a cutoff of 450 eV, real-space projectors, Gaussian smearing of 0.05 eV, the Γ point, and the Coulomb kernel cut off across the vacuum. The PAW files are O, Ga_d, H and Zn. Each energy is the difference of two self-consistent total energies, with and without the hole (ΔSCF). The hole is spherical and has no spin, and the rest of the core is frozen. The runs have no spin. The electron leaves the slab. Our own classical correction turns the thin slab, with a hole in every cell, into a thick solid with one hole. It treats the hole as a charge in a layered dielectric (after Komsa and Pasquarello, Phys. Rev. Lett. 110, 095505, 2013), whose permittivity is the slab's own answer to a field in r²SCAN. With a hole the bands' fillings are held, with few or no empty bands, so VASP's warnings of too few bands and of their order are expected. The energy is minimised until a step gains under 3 meV, or for at most 16 steps (twice, if those still gain over 30), in PBEsol from the ground state's orbitals, and then in each other functional from the last one's. That aims at the state which grows out of the ground state, though where the hole pulls an empty level down, electrons can drift into it. Charges are Bader's, from critic2, and count the hole's own. They're only a rough guide to a shift, since a hole makes its atom's basin swell, and the border between two atoms of one element moves easily. So a species' gain of Bader electrons overstates what the hole draws from the slab, most of all where its atom is bonded to the surface. A bond here is a distance within about 0.4 Å of the sum of two covalent radii.", "scale": "The calculation gives only differences, so each functional is made to match one measured line of each element, which no shift depends on: Zn 2p3/2 at 1021.8 eV from the Fermi level in zinc (as given by the X-Ray Data Booklet), with HSE06 made to match r²SCAN on ZnMe2 gas instead; O 1s at 539.9 eV in H2O gas (as given by Ozaki et al., 2016); Ga 2p3/2 at 1116.4 eV from the Fermi level in gallium (as given by the X-Ray Data Booklet), with HSE06 made to match r²SCAN on GaMe3 gas instead. ", "known_errors": "Our lab check was on OH, water and small molecules on oxides, half of them on TiO₂. r²SCAN missed 14 measured shifts between two lines of one element in one sample by 0.30 eV on average, or 11% of their mean size (HSE06 by 0.31 eV and PBEsol by 0.29 eV), and by 1.1 at most, and had the right sign in 14 of the 14 of 0.2 eV or more. It missed 4 distances between lines of unlike elements by 0.34 eV on average, or 0.16% (HSE06 by 0.26 eV and PBEsol by 0.53 eV), and by 0.5 at most. That met our own marks. It had no case like this one, with such a species on this sort of substrate, so these values' errors may be larger. The scale of Zn and Ga is set in a metallic crystal, and carries over to other materials less well. On such scales r²SCAN's binding energies of gases were off from measurements by -0.1 to +0.1 eV for Sn, -1.2 to -0.3 eV for Ti, -1.1 to -0.3 eV for Cr, +0.3 to +0.4 eV for Fe and +0.2 to +0.9 eV for Co (at most 0.3%), and no other element was tested. A distance between such a line and another element's has that error too, and shifts between like compounds should be surer. On the molecules by which we chose the PAW files, r²SCAN's shifts differed on average from those of all-electron PySCF, whose whole core relaxes, by 0.14 eV for Zn (6%; 3 molecules; 0.29 eV in the final-state part alone), 0.03 eV for O (2%; 8 molecules; 0.05 eV in the final-state part alone) and 0.04 eV for Ga (2%; 4 molecules; 0.29 eV in the final-state part alone). In tests on a few insulators and semiconductors, a line moved by 0.03 eV on average and 0.16 at most with the holes twice as far apart, at the same coverage (21 holes, in PBEsol); by 0.03 eV on average and 0.10 at most with a thicker slab (9 holes, in PBEsol); by 0.01 eV on average and 0.08 at most with a finer k-mesh (15 holes, in PBEsol); by 0.03 eV on average and 0.13 at most with a cutoff of 600 eV and exact projectors (9 holes, in r²SCAN). Between our thin slabs of one compound, the distance of the substrate's own lines from each other varies by up to about 0.4 eV (0.7 in SrTiO₃). No shift of a surface species from a free molecule was checked against measurements, and such a one also has the error of the face's vacuum level. The lines are for this coverage, and include the field of the species in the other cells. In three PBEsol tests outside metals, a quarter of the coverage moved a line by 0.14 to 0.37 eV, or 14 to 27% of the species' change to the vacuum level. A line also depends on its structure: bonds 0.02 Å shorter moved one molecule's Hf 4f by 0.22 eV.", "substrate": {"about": "Its own lines are of a hole on one atom near the clean slab's middle, which is only 6 Å under its outermost atoms, moved by their initial-state shifts to the mean of that element's atoms there.", "binding_energy_eV": {"Ga 2p3/2": {"r²SCAN": 1122.49, "HSE06": 1122.66, "PBEsol": 1122.23}, "O 1s": {"r²SCAN": 535.74, "HSE06": 535.76, "PBEsol": 535.77}}, "standard_deviation_of_those_atoms'_levels_in_r²SCAN_eV": {"Ga": 0.1, "O": 0.19}, "electronic_permittivity_in_the_slab's_middle_in_r²SCAN": 3.8, "change_of_the_vacuum_level_from_the_clean_face's_in_r²SCAN_eV": -0.13}, "lines": [{"line": "Zn 2p3/2", "atom": "Zn1", "which_is": "Zn, bonded to 4 O of the surface", "atoms_like_it_with_itself": 1, "bond_lengths_ang": {"surface O": [1.91, 1.91, 1.98, 1.98]}, "height_over_the_clean_face's_outermost_heavy_atom_ang": -0.5, "binding_energy_eV": {"r²SCAN": 1027.03, "HSE06": 1027.2, "PBEsol": 1026.9}, "shifts": [{"from": "free ZnEt2's Zn bonded to 2 C", "eV": {"r²SCAN": -1.39, "HSE06": -1.21, "PBEsol": -1.47}, "initial-state_part_in_r²SCAN_eV": -0.95, "final-state_part_in_r²SCAN_eV": -0.44}], "in_r²SCAN": {"bader_charge_without_and_with_the_hole_e": [1.32, 1.93], "species'_gain_of_bader_electrons_with_the_hole": 0.39, "correction_for_the_hole's_images_already_included_eV": 2.41}}, {"line": "O 1s", "atom": "O2", "which_is": "surface O bonded to H and Ga, and to Zn of the species", "atoms_like_it_with_itself": 2, "bond_lengths_ang": {"H": [0.96], "Ga": [1.96], "species Zn": [1.91]}, "height_over_the_clean_face's_outermost_heavy_atom_ang": -0.2, "binding_energy_eV": {"r²SCAN": 537.34, "HSE06": 537.35, "PBEsol": 537.29}, "shifts": [{"from": "the substrate's own line", "eV": {"r²SCAN": 1.6, "HSE06": 1.6, "PBEsol": 1.52}, "initial-state_part_in_r²SCAN_eV": 0.68, "final-state_part_in_r²SCAN_eV": 0.92}], "in_r²SCAN": {"bader_charge_without_and_with_the_hole_e": [-1.26, -0.8], "correction_for_the_hole's_images_already_included_eV": 2.44}}, {"line": "O 1s", "atom": "O3", "which_is": "surface O bonded to 2 Ga, and to Zn of the species", "atoms_like_it_with_itself": 2, "bond_lengths_ang": {"Ga": [1.82, 1.88], "species Zn": [1.98]}, "height_over_the_clean_face's_outermost_heavy_atom_ang": -1.8, "binding_energy_eV": {"r²SCAN": 535.35, "HSE06": 535.36, "PBEsol": 535.43}, "shifts": [{"from": "the substrate's own line", "eV": {"r²SCAN": -0.39, "HSE06": -0.4, "PBEsol": -0.35}, "initial-state_part_in_r²SCAN_eV": -0.47, "final-state_part_in_r²SCAN_eV": 0.08}], "in_r²SCAN": {"bader_charge_without_and_with_the_hole_e": [-1.28, -0.77], "range_of_the_like_atoms'_initial-state_shifts_from_this_one_eV": [0.0, 0.05], "correction_for_the_hole's_images_already_included_eV": 2.29}}], "agreement_of_the_functionals": {"shifts_whose_sign_they_agree_on": 3, "shifts_whose_sign_they_disagree_on": 0, "their_mean_span": "0.13 eV, or 11% of the shifts' mean size"}, "clean_face's_top_atoms'_binding_energies_in_r²SCAN_eV": ["O bonded to H and Ga, 0.2 Å deep: 536.30", "O bonded to H and Ga, 0.6 Å deep: 536.90", "O bonded to H and 2 Ga, 1.7 Å deep: 536.92", "O bonded to 3 Ga, 1.9 Å deep: 535.66", "O bonded to 4 Ga, 3.3 Å deep: 535.92"], "structure": {"about": "In Å, with z along the outward normal. The atoms with lines are numbered, and the rest of the species and the slab's nearest atoms follow.", "cell_ang": [[11.595, 0.0, 0.0], [-2.913, 11.854, 0.0], [0.0, 0.0, 22.0]], "atoms": ["Zn1 0.00 0.00 0.00", "O2 0.42 1.85 0.28", "O3 -1.49 -0.09 -1.30", "H -0.32 2.45 0.38", "Ga -1.51 0.98 -2.78", "Ga -1.28 -1.95 -1.49", "O -0.47 -1.83 0.30", "Ga 1.27 1.95 -1.49", "O 1.51 0.09 -1.28", "H 0.21 -2.48 0.49", "O -4.25 0.00 -1.38", "O -2.75 -2.07 -2.84", "O 1.52 3.81 -1.41", "O -0.05 -1.96 -2.92", "O 0.04 1.95 -2.92", "O -3.07 2.00 -2.81", "O -1.51 0.02 -4.37", "O -1.57 3.92 -1.21", "Ga 1.50 -0.98 -2.77", "H -4.71 -0.48 -0.65", "Ga -4.28 -1.05 -2.91", "Ga 0.05 4.89 -1.22"]}, "run_times": ["the ground state of a slab in VASP, in PBEsol and then r²SCAN and then HSE06, with its answer to a field (167 atoms): 3,313 s on 16 vCPUs (Intel Xeon).", "a core hole of a slab in VASP, in PBEsol and then r²SCAN and then HSE06, 3 runs (167 atoms): 2,590 to 3,040 s each on 16 vCPUs (AMD EPYC, Intel Xeon)."]}